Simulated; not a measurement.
{"formula": "C8H20Cl4MoO2", "space_group": "P2_1/c", "property": "refractive index and optical absorption", "method": {"name": "r²SCAN+rVV10 by independent particles, moved to HSE06's gap, without excitons, local fields, phonons or spin–orbit coupling", "program": "dft", "known_error": "We have no test on magnets, and in our tests on 54 other crystals with direct gaps over 1.2 eV, it missed the refractive index measured below the gap by 3% on average."}, "notes": ["The onsets share the error of HSE06's gap. In our one test on a magnet of a 4d or 5d metal HSE06's gap was about 2 eV wider than the measured one, and in 44 magnetic insulators of 3d metals it missed by 0.7 eV on average.", "The remaining notes are on the crystal's structure and ground state.", "Without a U, the gap in r²SCAN+rVV10 of a compound with moments on an open d shell can be several times too narrow.", "r²SCAN+rVV10 can choose the wrong magnetic order, or give one to a crystal that really has none."], "caution": "Some of these results are doubtful; see the notes after them.", "values": {"refractive_index_at_long_wavelengths": 1.73, "electronic_permittivity": 3.01, "refractive_index_at_589_nm": 1.76, "refractive_index_at_589_nm_by_polarisation": {"along b": 1.74, "at 49° from c": 1.75, "at 19° from a": 1.79}, "birefringence_at_long_wavelengths": 0.019, "birefringence_at_589_nm": 0.045, "abbe_number": null, "onset_of_direct_absorption_at_1_per_μm_eV": 1.85, "onset_above_band_gap_eV": 0.02, "onset_of_direct_absorption_at_10_per_μm_eV": 3.96, "direct_absorption_at_589_nm_per_μm": 0, "efficiency_of_an_ideal_solar_cell_0.5_μm_thick_by_direct_absorption_percent": 6.3}, "structure": {"cell": {"a": 7.528, "b": 11.042, "c": 9.773, "beta": 120.13}, "sites": [["Mo", "2a", 0, 0, 0], ["H", "4e", 0.038, 0.2497, 0.9117], ["H", "4e", 0.1206, 0.6559, 0.9415], ["H", "4e", 0.1258, 0.5574, 0.0867], ["H", "4e", 0.191, 0.7269, 0.2695], ["H", "4e", 0.3533, 0.6308, 0.1247], ["H", "4e", 0.3127, 0.1199, 0.5737], ["H", "4e", 0.445, 0.535, 0.6708], ["H", "4e", 0.4579, 0.59, 0.9276], ["H", "4e", 0.4743, 0.6896, 0.6407], ["H", "4e", 0.4738, 0.2412, 0.5927], ["C", "4e", 0.1272, 0.7408, 0.1429], ["C", "4e", 0.1871, 0.6416, 0.0684], ["C", "4e", 0.4228, 0.6266, 0.6995], ["C", "4e", 0.4732, 0.1467, 0.6248], ["O", "4e", 0.1981, 0.6396, 0.6233], ["Cl", "4e", 0.1964, 0.0441, 0.8772], ["Cl", "4e", 0.2012, 0.1343, 0.2119]], "relaxed_in": "r²SCAN+rVV10", "starting_structure": "a measured one from the Crystallography Open Database"}, "ground_state": {"method": "r²SCAN+rVV10", "program": "dft", "energy_above_hull_meV_per_atom": 88, "magnetic_order": "ferromagnetic", "kind_of_order_is_decided_in_this_method": false}, "notes_on_the_results": {"notes": ["Every transition is moved up by 1.23 eV, which makes the least direct gap 1.83 eV, as in HSE06. That is also its band gap.", "The transition across r²SCAN+rVV10's least direct gap, at Γ, is forbidden or nearly so: its Kane energy 2|p|²/m is under 0.01 eV. No transition at that point up to 3.0 eV higher has a mean Kane energy of 1 eV.", "The polarisations' onsets lie close together: their spread, from where one reaches 1 per μm to where all do, is 0.04 eV.", "Up to 9 eV, the mean ε₂, smoothed by 0.1 eV, has peaks of 1.5 at 4.3 eV, 3.1 at 5.2 eV and 2.4 at 8.0 eV.", "The mean index doesn't rise from 656 nm to 486, where it is 1.83 and 1.78, so it has no Abbe number.", "Sunlight (AM1.5G) offers 18.8 mA/cm² above the band gap of 1.83 eV, of which a film 500 nm thick on a mirror, with no reflection at its front, absorbs 4.6. With only the radiative loss of a perfect absorber with that gap, a film's efficiency would be 6.3%. That is as uncertain as the absorption near the edge.", "The shift exceeds the gap that it corrects, so the strength of the absorption near the edge is uncertain. Where that absorption is strong, the index is uncertain too, even at long wavelengths. In a magnet one shift for all transitions is crude, and those within an ion's own shell, which colour many such crystals, are missing.", "The remaining notes are on the crystal's structure and ground state.", "Its volume ends 7% smaller than in the measured structure from which it began. The calculation leaves out thermal and zero-point expansion.", "The magnetic order is undecided, since the lowest states are too close to rank with confidence. The spins lie 7.4 Å or more apart and hardly couple, so they would be paramagnetic at all but the lowest temperatures."]}, "run_times": {"this_property": ["HSE06 single point with band energies (70 atoms, 12 k-points, bands at 6 k-points, spin-polarised): 1.9 min on 32 vCPUs (Intel Xeon).", "r²SCAN+rVV10 single point with independent-particle optics (70 atoms, 64 k-points, 288 bands, k·p interpolation between the k-points, spin-polarised): 1.8 min on 16 vCPUs (AMD EPYC).", "r²SCAN+rVV10 single point with independent-particle optics (70 atoms, 64 k-points, 1 k-point for the optics, 94 empty bands, spin-polarised): 3.4 min on 16 vCPUs (Intel Xeon).", "Together these used 2.4 vCPU-hours."]}}